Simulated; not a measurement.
{"formula": "La2Pt3AuSn4", "space_group": "P-4m2", "property": "optical response and colour of a metal", "method": {"name": "r²SCAN", "program": "dft", "known_error": "In our tests on 21 metals, its reflectance near 633 nm missed the measured one by 4 percentage points in the median, but by 19 to 28 in copper, TiN and AuAl₂, and in an earlier test by 38 in VN."}, "notes": ["The spectrum is that of independent particles, without local fields or spin–orbit coupling. The free electrons' damping isn't calculated, but taken as 0.1 eV. The transitions between bands are smeared by 0.1 eV, and their lifetimes, which would smooth peaks and dips, are left out.", "A reflectance is a flat surface's at normal incidence, and the colour is that of its mirror reflection in daylight. They and ε are means over polarisations. The film is free-standing and has that mean ε, and the sunlight is AM1.5G. The sphere is far smaller than the wavelength, and a value for a range is a mean over photon energy. The dip is the lowest clear local minimum from 390 to 750 nm, and its place is only rough.", "r²SCAN misplaces the f levels of La, so the transitions from or to them are unreliable.", "The lowest plasmon is taken as the first energy at which ε₁ rises through zero with an ε₂ under 2, or under 5 if that zero is sharp. The strongest peak of energy loss can lie far higher. Over 8 eV ε₁ often grazes zero, so the plasmon can be many eV wide, and another zero could have counted. Its energy hasn't been tested against measurement."], "values": {"unscreened_plasma_energy_of_free_electrons_eV": 4.75, "least_unscreened_plasma_energy_over_polarisations_eV": 4.02, "polarisation_of_plasmon_and_onset": "across c", "lowest_plasmon_eV": 12.04, "interband_onset_eV": null, "reflectance_percent": {"450 nm": 39, "550 nm": 51, "633 nm": 51, "650 nm": 51}, "permittivity_at_633_nm": {"ε1": -0.99, "ε2": 17}, "dip_in_reflectance": {"wavelength_nm": 430, "reflectance_percent": 39}, "interband_ε2": {"0.5 eV": 50, "0.75 eV": 27, "1 eV": 22, "1.25 eV": 18, "1.5 eV": 19, "2 eV": 16, "3 eV": 10, "5 eV": 7.2}, "plasmonic_quality_−ε1/ε2_at_633_nm": 0.06, "colour_CIELAB": {"L*": 76, "a*": -3, "b*": 11, "C*": 11}, "sunlight_absorbed_by_an_opaque_piece_percent": 44, "daylight_through_a_10_nm_film_percent": 31, "width_of_hyperbolic_range_eV": 0.0, "absorption_of_a_small_sphere_in_water_um2_per_um3": {"400 to 700 nm": 20, "700 to 1350 nm": 7.2}, "mean_interband_ε2_from_800_to_2500_nm": 25}, "structure": {"cell": {"a": 4.64, "c": 10.711}, "sites": [["La", "2g", 0, 0.5, 0.2437], ["Pt", "1a", 0, 0, 0], ["Pt", "2g", 0, 0.5, 0.6244], ["Au", "1b", 0.5, 0.5, 0], ["Sn", "1c", 0.5, 0.5, 0.5], ["Sn", "1d", 0, 0, 0.5], ["Sn", "2g", 0, 0.5, 0.868]], "relaxed_in": "r²SCAN", "starting_structure": "a calculated one from the Alexandria database"}, "ground_state": {"method": "r²SCAN", "program": "dft", "energy_above_hull_meV_per_atom": 12, "magnetic_order": "none"}, "notes_on_the_results": {"notes": ["The free electrons' plasma energy is 4.75 eV (5.1 across c and 4.0 along c). The plasmon is given for light polarised across c, where the crystal conducts best. That polarisation's ε₁ first rises through zero at 1.37 eV, but with an ε₂ of 19 that is too damped to count as a plasmon. The lowest zero that is sharp, or has little loss, is the plasmon at 12.04 eV.", "For light polarised across c, the ε₂ of the transitions between bands is already over 1 at 0.3 eV, the lowest energy that is looked at, so no onset is given. A clear window, in which it stays under 1 just above the plasmon, is looked for only where the plasmon lies under 5 eV.", "At 633 nm, depending on the polarisation, it reflects 54% across c and 46% along c, a contrast of 8 points.", "The absorption of a small sphere of it in water has no strong, clear peak between 0.5 and 5 eV, but rises to 63 μm² per μm³ by 5 eV. The sphere's plasmon needs ε₁ near −3.5 and a small ε₂.", "From 3.85 eV to 4.58 eV, ε₁ is negative for one polarisation and positive for another, and that is the widest of several such stretches. But to count as hyperbolic it has to be larger in size than ε₂ in both, and no such range is 0.05 eV wide. Within that stretch it comes nearest at 4.40 eV, where ε is −0.93 + 8.5i across c and 0.91 + 9.8i along c."]}, "run_times": {"this_property": ["r²SCAN single point with independent-particle optics (10 atoms, 256 k-points, 128-point k-mesh for the optics, 182 bands, k·p interpolation between the k-points): 2.5 min on 4 vCPUs (AMD EPYC)."]}}